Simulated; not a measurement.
{"formula": "Ga2Te3", "space_group": "Cc", "property": "point defect", "of": {"defect": "interstitial Ga"}, "method": {"name": "r²SCAN+rVV10 supercell at one k-point, searched from several starting structures in PBEsol, corrected for its size, and set against HSE06's band edges", "program": "VASP 6.6.1, with our DFT code for the band edges and the permittivity, and pydefect 0.10.1 for the correction", "known_error": "This sort of defect wasn't checked systematically, but donors' levels deeper than 0.1 eV were 0.4 eV from measured ones on average, and anion vacancies' 0.6 eV; formation energies were 0.5 eV off for Schottky and Frenkel pairs, nearly all in halides, and a like calculation of neutral oxygen vacancies was 0.8 eV off."}, "notes": ["Charges from +3 to −1 were calculated, in a supercell of 50 atoms whose images lie 11.7 Å apart. There, at one mean-value k-point, away from Γ, VASP relaxed 15 defect structures with PBEsol, and then, with r²SCAN+rVV10, the best at each charge that the defect held. A relaxation stops, often at its first step in the second functional, once it is predicted to gain under 4 meV more in the first or 8 meV in the second, and that gain is counted. One that runs out of steps may have up to 50 meV left. The size correction (after Kumagai and Oba) uses a static permittivity of 12.0 to 15.3 by axis.", "The remaining notes are on the crystal's structure and ground state.", "Without spin–orbit coupling, a narrow gap in r²SCAN+rVV10 of a compound of Sb, Te, Hg or Tl can be too wide as well as too narrow.", "With spin–orbit coupling a gap in r²SCAN+rVV10 is usually too narrow, so it needn't be nearer the real one than the gap without."], "structure": {"cell": {"a": 7.231, "b": 12.634, "c": 7.21, "beta": 108.83}, "sites": [["Ga", "4a", 0, 0.0866, 0], ["Ga", "4a", 0.0283, 0.2497, 0.5032], ["Te", "4a", 0.1275, 0.4176, 0.3581], ["Te", "4a", 0.1384, 0.2637, 0.8915], ["Te", "4a", 0.1697, 0.0772, 0.3873]], "relaxed_in": "r²SCAN+rVV10", "starting_structure": "a calculated one from the Materials Project"}, "values": {"host_band_gap_eV": 1.35, "stable_charges": [3, 1, 0, -1], "transition_levels": [{"charges": "+3/+1", "above_valence_band_eV": 0.31, "below_conduction_band_eV": 1.04}, {"charges": "+1/0", "above_valence_band_eV": 1.33, "below_conduction_band_eV": 0.02, "kind": "shallow donor"}, {"charges": "0/-1", "above_valence_band_eV": 1.34, "below_conduction_band_eV": 0.01}], "formation_energy_with_fermi_level_at_valence_band_top_eV": {"+3": 0.54, "+2": 1.05, "+1": 1.16, "0": 2.49, "-1": 3.83}, "formation_energy_with_fermi_level_in_mid_gap_eV": 1.83, "growth_for_these_energies": {"favours_the_defect": "most", "chemical_potentials_from_elements_at_0_K_eV": {"Ga": -0.67}, "in_equilibrium_with": ["solid Ga₇Te₁₀ from the Materials Project"]}, "opposite_growth": {"chemical_potentials_from_elements_at_0_K_eV": {"Ga": -0.88}, "in_equilibrium_with": ["solid Ga₂Te₅ from the Materials Project"], "adds_to_formation_energy_eV": 0.21}, "capture_of_a_carrier": {"charge_before": 3, "captures": "electron", "zero_phonon_line_eV": 0.84, "relaxation_energy_eV": 0.18, "mean_phonon_energy_meV": 14, "huang_rhys_factor": 13.3, "classical_barrier_to_nonradiative_capture_eV": 0.59, "emission_peak_if_radiative_eV": 0.65, "emission_width_at_300_K_eV": 0.23}}, "ground_state": {"method": "r²SCAN+rVV10", "program": "our DFT code", "energy_above_hull_meV_per_atom": 0, "magnetic_order": "none"}, "notes_on_the_results": {"notes": ["Aligned by the mean electrostatic potential, HSE06's valence-band top lies 0.21 eV below r²SCAN+rVV10's, and its conduction-band bottom 0.21 eV above r²SCAN+rVV10's, whose gap is 0.93 eV with the supercell's settings. These values leave out spin–orbit coupling, which narrows the ground state's gap by 0.16 eV. Unless it is said below, a deep level stays put while those edges move, so its depth changes by that edge's shift.", "The level (+3/+1) takes more than one electron at once (negative U), and there the charge +2 lies 0.20 eV higher. The level (+1/0) is shallow: no deeper state of its electron was found by a search that began in PBEsol, and a hydrogen-like model with a calculated band mass of 0.27 free-electron masses binds it by roughly 0.021 eV.", "At a charge of +3, it has 4 Te at 2.61 to 2.67 Å. At a charge of +1, it has 4 Te at 2.81 to 3.41 Å and 3 Ga at 2.92 to 3.16 Å. At a charge of −1, it has 2 Ga at 2.50 to 3.04 Å and 3 Te at 2.76 to 2.97 Å, and one Te atom has moved 0.8 Å away from it.", "From its element at 0 K, whatever else that would form, it costs 0.67 eV less.", "At a charge of +3 the defect can capture an electron from the conduction-band bottom, which frees 0.84 eV. The atoms then move, by 4.3 amu^½ Å in mass-weighted distance, and give 0.18 eV to phonons, so the emission peaks at 0.65 eV. Of that relaxation, 0.05 eV is the correction for the cell's size, mostly for the ions' polarisation beyond it. The motion and its forces are only those within the cell. By the forces that set off that motion, the phonons' mean energy is 14 meV, and so the Huang–Rhys factor is 13. That makes the band 0.12 eV wide at half its height in the cold, and 0.23 eV at 300 K. The two states' parabolas cross 0.59 eV up, which is the classical barrier to capture without light. Any error in HSE06's gap passes into these energies. This capture is at the level (+3/+2), 0.51 eV above the valence-band top and 0.84 eV below the conduction-band bottom. That isn't among the levels above, since the state at a charge of +2 misses being stable by 0.20 eV where it comes nearest. In that state, with one unpaired electron and 58% of the atoms' spin on one Ga and two Te, it has 4 Te at 2.72 to 2.78 Å. Stiff modes rule the phonons' mean energy, so the Huang–Rhys factor is a lower bound. In our tests in GaN, this method's emission peaks were 0.15 to 0.9 eV too low.", "The level (0/−1) lies so near the conduction-band bottom that the charge −1 may not be stable. Each charge's spin was chosen at a k-point that splits degenerate levels, and in PBEsol unless another came close there, so a higher one may be the true one. Only its likeliest places were calculated, so a lower one may have been missed. Only the nearest neighbours are listed, so longer bonds may be left out."]}, "run_times": {"this_property": ["Our DFT code, r²SCAN single point, 2 runs (10 atoms): 14 s (36 k-points) and 27 s (5×5×5 k-mesh) on 4 vCPUs (AMD EPYC).", "Our DFT code, r²SCAN single point with band energies (10 atoms, 36 k-points, bands at 79 k-points): 18 s on 16 vCPUs (AMD EPYC).", "Our DFT code, r²SCAN single point with band energies, 3 runs (10 atoms): from 18 s (4×4×4 k-mesh, bands at 4 k-points) to 26 s (36 k-points, bands at 46 k-points) on 4 vCPUs (AMD EPYC), summing to 68 s.", "Our DFT code, HSE06 single point with band energies (10 atoms, 60 k-points, bands at 5 k-points): 5.0 min on 16 vCPUs (AMD EPYC).", "Our DFT code, r²SCAN DFPT Γ-point phonons, permittivity and Born charges with their ground state (10 atoms, 80 k-points, 6×6×6 k-mesh for the density and further k-points of its own for the field's response): 3.9 min on 16 vCPUs (AMD EPYC).", "pydefect, finite-size charge corrections, 19 runs: 2 to 3 s each on 4 vCPUs, summing to 47 s.", "Its runs, timed or not, include those on the perfect crystal, and any on an element, but not those behind its hull of competing phases."]}}